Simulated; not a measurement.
{"formula": "WTe2", "space_group": "Pmn2_1", "property": "the phonon spectrum, its stability, and the vibrational entropy and zero-point energy", "method": {"name": "harmonic phonons, starting from the crystal as relaxed in r²SCAN+rVV10", "program": "dft", "settings": {"functional": "PBEsol"}, "run_in": "PBEsol", "as_run": ["The crystal was first relaxed again in that method, from 26.34 to 25.68 Å³ per atom. That method has no dispersion forces, so the low modes that move whole layers, chains or molecules are unsure."], "by_quantity": ["standard entropy: PBEsol, harmonic, at 298 K, on the crystal relaxed again in that", "heat capacity: PBEsol, harmonic, at constant volume, at 298 K, on the crystal relaxed again in that", "highest phonon at Γ without LO–TO splitting: PBEsol, harmonic, on the crystal relaxed again in that"], "in_general": "Force constants come from frozen waves, after relaxing the crystal again if the functional is another, and the LO–TO splitting from Born charges. Anharmonicity is left out, so a structure that heat keeps stable can have imaginary modes. Soft modes depend strongly on the cell, and therefore on the functional. Nine in ten simple crystals' entropies lie within 6% of measured ones (76 tests; CRC Handbook; Robie and Hemingway, 1995). The DFT code gives the forces and Born charges. Our own scripts find the force constants and frequencies at the calculated wavevectors. phonopy interpolates between them, and the scripts sum over its modes."}, "notes": ["Dispersion: every mode's frequency in cm⁻¹ along three lines from Γ, in the reciprocal axes of the conventional cell, up to the wave that doubles the primitive cell. A point with * is interpolated. On a superlattice under 10 Å across, a low mode with * can be off by half or more, as one was in HfVGe."], "caution": "Some of these results are doubtful; see the notes after them.", "structure": {"cell": {"a": 3.5, "b": 6.278, "c": 14.383}, "sites": [["W", "2a", 0, 0.0565, 0], ["W", "2a", 0, 0.5882, 0.4853], ["Te", "2a", 0, 0.1921, 0.3914], ["Te", "2a", 0, 0.3144, 0.8481], ["Te", "2a", 0, 0.6603, 0.0938], ["Te", "2a", 0, 0.8453, 0.6371]], "relaxed_in": "r²SCAN+rVV10", "starting_structure": "a calculated one from the Materials Project"}, "values": {"has_no_imaginary_phonon_by_PBEsol": true, "lowest_optical_phonon_at_Γ_(negative_if_imaginary)_by_PBEsol_in_cm⁻¹": 6, "highest_phonon_at_Γ_without_the_LO_shift_by_PBEsol_in_cm⁻¹": 237, "lowest_phonon_among_the_waves_that_double_the_cell_(negative_if_imaginary)_by_PBEsol_in_cm⁻¹": 4, "most_imaginary_phonon_(negative_or_0_if_there_is_none)_by_PBEsol_in_cm⁻¹": 0, "top_of_the_phonon_spectrum_by_PBEsol_in_cm⁻¹": 238, "mean_phonon_frequency_by_PBEsol_in_cm⁻¹": 136, "ratio_of_the_lowest_phonon_gap's_upper_edge_to_its_lower_(1_if_there_is_no_gap)_by_PBEsol": 1, "zero-point_energy_by_PBEsol_in_meV_per_atom": 25.2, "vibrational_entropy_at_298_K_by_PBEsol_in_J/(K·mol_of_atoms)": 38.4, "harmonic_heat_capacity_at_298_K_by_PBEsol_in_J/(K·mol_of_atoms)": 24.0}, "notes_on_the_results": {"notes": ["Harmonic phonons with PBEsol, by frozen waves at 8 distinct wavevectors, interpolated by phonopy from a superlattice that is at least 6 Å across. The softest waves were calculated again with more k-points. The crystal was first relaxed again in that method, from 26.34 to 25.68 Å³ per atom. That method has no dispersion forces, so the low modes that move whole layers, chains or molecules are unsure. The electrons are smeared by 0.15 eV, which weakens any anomaly that comes from the Fermi surface.", "Structure in PBEsol: {\"group\": \"Pmn2_1\", \"cell\": {\"a\": 3.451, \"b\": 6.25, \"c\": 14.284}, \"sites\": [[\"W\", \"2a\", 0, 0.0495, 0], [\"W\", \"2a\", 0, 0.5946, 0.4852], [\"Te\", \"2a\", 0, 0.2007, 0.3907], [\"Te\", \"2a\", 0, 0.306, 0.8466], [\"Te\", \"2a\", 0, 0.6556, 0.0943], [\"Te\", \"2a\", 0, 0.8502, 0.6386]]} Neighbours: W1 has 6 Te at 2.70 to 2.81 Å and 4 W (2 at 2.82 and 2 at 3.45 Å) [WTe₆ octahedron, angles 76 to 117°]. W2 has 6 Te at 2.70 to 2.81 Å and 4 W (2 at 2.82 and 2 at 3.45 Å) [WTe₆ octahedron, angles 76 to 117°]. Te1 has 3 W (2 at 2.80 and 1 at 2.81 Å). Te2 has 3 W (2 at 2.70 and 1 at 2.72 Å). Te3 has 3 W (2 at 2.80 and 1 at 2.81 Å). Te4 has 3 W (2 at 2.70 and 1 at 2.71 Å).", "Stability: no mode is imaginary at the wavevectors that were calculated, and the interpolation finds none between them, though it can miss a weak instability to a uniform strain. But the mode of 4 cm⁻¹ at q = (0, 0, 1/2) is within the calculation's noise of zero, and so might be imaginary. Here q is in the reciprocal axes of the conventional cell.", "At Γ the optical modes are at 6, 21, 21, 76, 84, 88, 89, 110, 110, 114, 115, 116, 119, 127, 129, 130, 131, 132, 133, 156, 156, 158, 160, 163, 164, 175, 176, 212, 213, 214, 215, 237 and 237 cm⁻¹. The whole spectrum's top is 238 cm⁻¹.", "On the zone's boundary, where a wave doubles the cell, the lowest mode at each point is 4 cm⁻¹ at q = (0, 0, 1/2), 40 cm⁻¹ at q = (0, 1/2, 0), 41 cm⁻¹ at q = (0, 1/2, 1/2), 70 cm⁻¹ at q = (1/2, 1/2, 0), 71 cm⁻¹ at q = (1/2, 1/2, 1/2), 73 cm⁻¹ at q = (1/2, 0, 0) and 75 cm⁻¹ at q = (1/2, 0, 1/2). The softest has 58% of its kinetic energy on Te and 42% on W, and moves the atoms mostly along b.", "The spectrum has no gap wider than 6 cm⁻¹.", "The mean frequency is 136 cm⁻¹. By element it is 146 for W and 130 for Te. At 298 K the root-mean-square displacement along one axis, averaged over all directions, is 0.082 Å for W and 0.091 Å for Te. No displacement here counts as a value, and each may be far off, since they rest on a mode that is too near zero beside the calculation's noise.", "The zero-point energy is 25.2 meV per atom, and the vibrational free energy, with it, is −39 meV per atom at 298 K, −189 at 600 K and −447 at 1000 K. At 298 K the entropy is 38.4 and the heat capacity at constant volume 24.0 J/(K·mol of atoms), which is 96% of 3R. These leave out anharmonicity, thermal expansion and the electrons' part.", "Along (ζ, 0, 0), ζ = 0: 0 (×3), 6, 21, 21, 76, 84, 88, 89, 110, 110, 114, 115, 116, 119, 127, 129, 130, 131, 132, 133, 156, 156, 158, 160, 163, 164, 175, 176, 212, 213, 214, 215, 237, 237; ζ = 1/4*: 40, 43, 60, 63, 68, 69, 78, 82, 95, 99, 117, 118, 120, 120, 121, 123, 131, 133, 137, 140, 141, 142, 144, 144, 168, 169, 175, 177, 182, 184, 203, 204, 215 (×2), 230, 230; ζ = 1/2: 73 (×2), 77 (×2), 83 (×2), 84 (×2), 107 (×2), 110 (×2), 112 (×2), 114 (×2), 149 (×2), 149 (×2), 156 (×2), 158 (×2), 176 (×2), 176 (×2), 190 (×2), 191 (×2), 220 (×2), 221 (×2).", "Along (0, ζ, 0), ζ = 0: as above; ζ = 1/4*: 14, 22, 30, 37, 55, 55, 66, 73, 81, 83, 109, 110, 114, 114, 115, 116, 120, 124, 125, 127, 142, 144, 155, 155, 160, 161, 161, 162, 171, 172, 211, 212, 216, 216, 238, 238; ζ = 1/2: 40 (×2), 46, 49, 59 (×2), 63, 63, 91, 91, 107, 107, 110, 110, 113 (×2), 114, 114, 121, 123, 148, 149, 155, 155, 158 (×2), 162 (×2), 169, 169, 209, 209, 218, 218, 238, 238.", "Along (0, 0, ζ), ζ = 0: as above; ζ = 1/4*: 2, 6, 8, 8, 20, 20, 77, 82, 88, 89, 110, 110, 114, 115, 116, 118, 127, 129, 129, 131, 132 (×2), 156, 156, 158, 160, 163, 164, 175, 176, 212, 212, 214, 215, 237, 237; ζ = 1/2: 4 (×2), 15 (×2), 15 (×2), 79 (×2), 88 (×2), 110 (×2), 115 (×2), 117 (×2), 128 (×2), 131 (×2), 132 (×2), 156 (×2), 159 (×2), 163 (×2), 176 (×2), 212 (×2), 214 (×2), 237 (×2)."], "on_the_method": {"caveats": ["Harmonic phonons with PBEsol, by frozen waves at 8 distinct wavevectors, interpolated by phonopy from a superlattice that is at least 6 Å across. The softest waves were calculated again with more k-points. The crystal was first relaxed again in that method, from 26.34 to 25.68 Å³ per atom. That method has no dispersion forces, so the low modes that move whole layers, chains or molecules are unsure."]}}, "run_times": {"this_calculation": ["PBEsol single point, 2 runs (12 atoms): 7 s (30 k-points) and 47 s (320 k-points) on 4 vCPUs (AMD EPYC).", "PBEsol single point, 109 runs: from 18 s (12 atoms, 320 k-points) to 3.4 min (24 atoms, 384 k-points) on 16 vCPUs, summing to 93 min.", "PBEsol relaxation, 2 runs (12 atoms): 29 s (294 k-points, 4 steps) and 34 s (140 k-points, 10 steps) on 16 vCPUs.", "phonopy, phonon spectrum and thermal properties from given force constants (12 atoms): 2 s on 4 vCPUs (AMD EPYC).", "phonopy, phonon dispersion from given force constants (12 atoms): 1 s on 4 vCPUs (AMD EPYC).", "Together these used 25 vCPU-hours."]}}